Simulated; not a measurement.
{"series": "AlN with n Mg on cation sites and n Si on cation sites, in a cell of 48 formula units, as a film at -3% strain", "what_changes": "the number n", "about": "These values are gathered from the members' own records, and the series may have further members that aren't given here. A pair of members is compared in the methods that have both. The methods disagree on it if two put it in opposite orders, each by more than any stated margin, and it's otherwise too close to tell if one is within that margin. Signs are counted likewise. A percentage is null where the mean size is within the margin. Agreement between methods doesn't show that they're right.", "quantities": [{"quantity": "the wurtzite phase's gap, in eV", "methods_and_checks": ["DFT, from structures that the learned potential PET-MAD proposed. Each semilocal functional has its own relaxations, and any other method is a single point on those of r²SCAN+rVV10. A film is a bulk cell, strained from its own composition's stress-free wurtzite phase. The gap counts a defect's level. The nearest checks against measurements follow. The HSE06 gap, against AlScN, AlBN, AlYN and ZnMgO films: 12% off on 13 values (mark 10%); the changes are 39% off; 7 of 8 go the right way. This missed our marks."], "members": [{"member": "n = 0 (Al48N48)", "r²SCAN+rVV10": 5.31, "r²SCAN": 5.32, "PBEsol": 4.49, "LDA": 4.72, "HSE06": 6.08, "G₀W₀@r²SCAN": 6.89}, {"member": "n = 4 (Al40Mg4Si4N48)", "r²SCAN+rVV10": 4.46, "r²SCAN": 4.47, "PBEsol": 3.71, "LDA": 3.91, "HSE06": 5.25}, {"member": "n = 8 (Al32Mg8Si8N48)", "r²SCAN+rVV10": 3.64, "r²SCAN": 3.65, "PBEsol": 2.95, "LDA": 3.17, "HSE06": 4.46}], "agreement": {"margin": 0.03, "all methods": {"on_each_member's_sign": {"agree": 3, "disagree": 0}, "on_each_pair's_order": {"agree": 3, "disagree": 0}}, "r²SCAN against r²SCAN+rVV10": {"on_each_member's_sign": {"agree": 3, "disagree": 0}, "on_each_pair's_order": {"agree": 3, "disagree": 0}, "mean_difference": 0.01, "mean_absolute_difference_as_percent_of_the_mean_size": 0.2, "mean_absolute_difference_in_changes_between_members_as_percent_of_their_mean_size": 0.0}, "PBEsol against r²SCAN+rVV10": {"on_each_member's_sign": {"agree": 3, "disagree": 0}, "on_each_pair's_order": {"agree": 3, "disagree": 0}, "mean_difference": -0.753, "mean_absolute_difference_as_percent_of_the_mean_size": 16.9, "mean_absolute_difference_in_changes_between_members_as_percent_of_their_mean_size": 7.8}, "LDA against r²SCAN+rVV10": {"on_each_member's_sign": {"agree": 3, "disagree": 0}, "on_each_pair's_order": {"agree": 3, "disagree": 0}, "mean_difference": -0.537, "mean_absolute_difference_as_percent_of_the_mean_size": 12.0, "mean_absolute_difference_in_changes_between_members_as_percent_of_their_mean_size": 7.2}, "HSE06 against r²SCAN+rVV10": {"on_each_member's_sign": {"agree": 3, "disagree": 0}, "on_each_pair's_order": {"agree": 3, "disagree": 0}, "mean_difference": 0.793, "mean_absolute_difference_as_percent_of_the_mean_size": 17.7, "mean_absolute_difference_in_changes_between_members_as_percent_of_their_mean_size": 3.0}}}, {"quantity": "the barrier to uniform reversal by the layered hexagonal structure, in meV per formula unit", "methods_and_checks": ["DFT, from structures that the learned potential PET-MAD proposed. Each semilocal functional has its own relaxations, and any other method is a single point on those of r²SCAN+rVV10. A film is a bulk cell, strained from its own composition's stress-free wurtzite phase. A barrier is its top over the starting state, so it leaves out the larger climb from any lower structure on the way. Barriers have no measured values. The nearest checks against measurements follow, for r²SCAN+rVV10. The steepest slope of a uniform reversal's energy against its polarisation, in stress-free cells, against alloy films' coercive fields: 4.0 times as large on 9 values (mark 50%). This missed our marks. In clamped AlScN it's 6 times. Films switch by nuclei and moving walls. That slope's relative changes, against those of coercive fields: the changes are 39% off; 12 of 14 go the right way. This met our marks."], "members": [{"member": "n = 0 (Al48N48)", "r²SCAN+rVV10": 707.7, "r²SCAN": 707.1, "PBEsol": 664.0, "LDA": 685.1, "HSE06": 700.5, "RPA@r²SCAN": 699.9}, {"member": "n = 4 (Al40Mg4Si4N48)", "r²SCAN+rVV10": 666.8, "r²SCAN": 664.9, "PBEsol": 627.4, "LDA": 644.5, "HSE06": 661.9}, {"member": "n = 8 (Al32Mg8Si8N48)", "r²SCAN+rVV10": 646.4, "r²SCAN": 639.8, "PBEsol": 615.0, "LDA": 633.6, "HSE06": 643.0}], "agreement": {"margin": 2.0, "all methods": {"on_each_member's_sign": {"agree": 3, "disagree": 0}, "on_each_pair's_order": {"agree": 3, "disagree": 0}}, "r²SCAN against r²SCAN+rVV10": {"on_each_member's_sign": {"agree": 3, "disagree": 0}, "on_each_pair's_order": {"agree": 3, "disagree": 0}, "mean_difference": -3.03, "mean_absolute_difference_as_percent_of_the_mean_size": 0.5, "mean_absolute_difference_in_changes_between_members_as_percent_of_their_mean_size": 9.8}, "PBEsol against r²SCAN+rVV10": {"on_each_member's_sign": {"agree": 3, "disagree": 0}, "on_each_pair's_order": {"agree": 3, "disagree": 0}, "mean_difference": -38.2, "mean_absolute_difference_as_percent_of_the_mean_size": 5.7, "mean_absolute_difference_in_changes_between_members_as_percent_of_their_mean_size": 20.1}, "LDA against r²SCAN+rVV10": {"on_each_member's_sign": {"agree": 3, "disagree": 0}, "on_each_pair's_order": {"agree": 3, "disagree": 0}, "mean_difference": -19.2, "mean_absolute_difference_as_percent_of_the_mean_size": 2.9, "mean_absolute_difference_in_changes_between_members_as_percent_of_their_mean_size": 16.0}, "HSE06 against r²SCAN+rVV10": {"on_each_member's_sign": {"agree": 3, "disagree": 0}, "on_each_pair's_order": {"agree": 3, "disagree": 0}, "mean_difference": -5.17, "mean_absolute_difference_as_percent_of_the_mean_size": 0.8, "mean_absolute_difference_in_changes_between_members_as_percent_of_their_mean_size": 6.2}}}, {"quantity": "the barrier on the lowest free path found, in meV per formula unit", "methods_and_checks": ["DFT, from structures that the learned potential PET-MAD proposed. Each semilocal functional has its own relaxations, and any other method is a single point on those of r²SCAN+rVV10. A film is a bulk cell, strained from its own composition's stress-free wurtzite phase. A barrier is its top over the starting state, so it leaves out the larger climb from any lower structure on the way. On a free path the rows of atoms needn't reverse in step, so its barrier depends on the cell's size. The main method is r²SCAN+rVV10. The other methods have only the saddle that is highest in the main one. Barriers have no measured values. The nearest checks against measurements follow, for r²SCAN+rVV10. The steepest slope of a uniform reversal's energy against its polarisation, in stress-free cells, against alloy films' coercive fields: 4.0 times as large on 9 values (mark 50%). This missed our marks. In clamped AlScN it's 6 times. Films switch by nuclei and moving walls. That slope's relative changes, against those of coercive fields: the changes are 39% off; 12 of 14 go the right way. This met our marks."], "members": [{"member": "n = 0 (Al48N48)", "r²SCAN+rVV10": 110.5, "r²SCAN": 105.8, "PBEsol": 108.6, "LDA": 113.0, "HSE06": 106.9}, {"member": "n = 4 (Al40Mg4Si4N48)", "r²SCAN+rVV10": 92.8, "r²SCAN": 88.3, "PBEsol": 91.2, "LDA": 95.1, "HSE06": 89.0}, {"member": "n = 8 (Al32Mg8Si8N48)", "r²SCAN+rVV10": 89.3, "r²SCAN": 85.5, "PBEsol": 88.0, "LDA": 91.5, "HSE06": 87.3}], "agreement": {"margin": 2.0, "all methods": {"on_each_member's_sign": {"agree": 3, "disagree": 0}, "on_each_pair's_order": {"agree": 2, "disagree": 0, "too_close_to_tell": 1}}, "r²SCAN against r²SCAN+rVV10": {"on_each_member's_sign": {"agree": 3, "disagree": 0}, "on_each_pair's_order": {"agree": 3, "disagree": 0}, "mean_difference": -4.33, "mean_absolute_difference_as_percent_of_the_mean_size": 4.4, "mean_absolute_difference_in_changes_between_members_as_percent_of_their_mean_size": 4.2}, "PBEsol against r²SCAN+rVV10": {"on_each_member's_sign": {"agree": 3, "disagree": 0}, "on_each_pair's_order": {"agree": 3, "disagree": 0}, "mean_difference": -1.6, "mean_absolute_difference_as_percent_of_the_mean_size": 1.6, "mean_absolute_difference_in_changes_between_members_as_percent_of_their_mean_size": 2.8}, "LDA against r²SCAN+rVV10": {"on_each_member's_sign": {"agree": 3, "disagree": 0}, "on_each_pair's_order": {"agree": 3, "disagree": 0}, "mean_difference": 2.33, "mean_absolute_difference_as_percent_of_the_mean_size": 2.4, "mean_absolute_difference_in_changes_between_members_as_percent_of_their_mean_size": 1.4}, "HSE06 against r²SCAN+rVV10": {"on_each_member's_sign": {"agree": 3, "disagree": 0}, "on_each_pair's_order": {"agree": 2, "disagree": 0, "too_close_to_tell": 1}, "mean_difference": -3.13, "mean_absolute_difference_as_percent_of_the_mean_size": 3.2, "mean_absolute_difference_in_changes_between_members_as_percent_of_their_mean_size": 8.5}}}, {"quantity": "the polarisation that reverses by the layered hexagonal structure, in μC/cm²", "methods_and_checks": ["DFT, from structures that the learned potential PET-MAD proposed. Each semilocal functional has its own relaxations, and any other method is a single point on those of r²SCAN+rVV10. A film is a bulk cell, strained from its own composition's stress-free wurtzite phase. The nearest checks against measurements follow, for r²SCAN+rVV10. The polarisation, against the remanent one of AlScN, AlBN, AlYN, AlGdN, GaScN and ZnMgO films: 7% off on 15 values (mark 10%); the changes are 37% off; 6 of 6 go the right way. This met our marks."], "members": [{"member": "n = 0 (Al48N48)", "r²SCAN+rVV10": 149.8, "r²SCAN": 149.4, "PBEsol": 149.0, "LDA": 151.7}, {"member": "n = 4 (Al40Mg4Si4N48)", "r²SCAN+rVV10": 150.0, "r²SCAN": 149.5, "PBEsol": 149.2, "LDA": 151.8}, {"member": "n = 8 (Al32Mg8Si8N48)", "r²SCAN+rVV10": 149.2, "r²SCAN": 148.7, "PBEsol": 148.5, "LDA": 151.1}], "agreement": {"margin": 0.3, "all methods": {"on_each_member's_sign": {"agree": 3, "disagree": 0}, "on_each_pair's_order": {"agree": 2, "disagree": 0, "too_close_to_tell": 1}}, "r²SCAN against r²SCAN+rVV10": {"on_each_member's_sign": {"agree": 3, "disagree": 0}, "on_each_pair's_order": {"agree": 2, "disagree": 0, "too_close_to_tell": 1}, "mean_difference": -0.467, "mean_absolute_difference_as_percent_of_the_mean_size": 0.3, "mean_absolute_difference_in_changes_between_members_as_percent_of_their_mean_size": 12.5}, "PBEsol against r²SCAN+rVV10": {"on_each_member's_sign": {"agree": 3, "disagree": 0}, "on_each_pair's_order": {"agree": 2, "disagree": 0, "too_close_to_tell": 1}, "mean_difference": -0.767, "mean_absolute_difference_as_percent_of_the_mean_size": 0.5, "mean_absolute_difference_in_changes_between_members_as_percent_of_their_mean_size": 12.5}, "LDA against r²SCAN+rVV10": {"on_each_member's_sign": {"agree": 3, "disagree": 0}, "on_each_pair's_order": {"agree": 2, "disagree": 0, "too_close_to_tell": 1}, "mean_difference": 1.87, "mean_absolute_difference_as_percent_of_the_mean_size": 1.2, "mean_absolute_difference_in_changes_between_members_as_percent_of_their_mean_size": 12.5}}}]}